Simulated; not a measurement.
{"series": "B in the voids of amorphous mononitrides", "what_changes": "the metal", "about": "These values are gathered from the members' own records, and the series may have further members that aren't given here. A pair of members is compared in the methods that have both. The methods disagree on it if two put it in opposite orders, each by more than any stated margin, and it's otherwise too close to tell if one is within that margin. Signs are counted likewise. A percentage is null where the mean size is within the margin. Agreement between methods doesn't show that they're right.", "quantities": [{"quantity": "the mean solution energy of an extra atom that was put into a void, against its element, in eV", "methods_and_checks": ["Plane-wave PAW DFT, on paths that a learned potential proposed, in cells of 100 to 120 atoms that learned potentials quenched. The other methods are single points on them, and PBEsol's and RPBE's are scaled to their own volumes. This missed its check. It rests on three loose measurements of Cu's activation energy, with a mark of 25% on average. The last probably includes the energy of solution, and our mean top over the element is 58% under it. We found no value that we could use for amorphous Ta–N, Ta–Si–N, Ti–Si–N, W–N or a carbide. In 32 scored cases in metallic glasses the same barrier was on average 53% off, and too low in all. So these single hops' barriers and rates shouldn't be taken for those of long-range diffusion. No solution energy was checked. Sites differ, so in nitrides and carbides a case's mean solution energy has a standard error of about 0.24 eV (34% of its typical size), and its mean barrier one of 0.23 eV (18%). In other hosts those are 0.16 eV (26%) and 0.18 eV (16%)."], "members": [{"member": "amorphous TiN", "note": "Its record has doubts on 1 of 4 places.", "r²SCAN": 0.66, "PBEsol": 0.38, "RPBE": 0.65}, {"member": "amorphous VN"}, {"member": "amorphous NbN", "r²SCAN": 0.33, "PBEsol": 0.14, "RPBE": 0.41}, {"member": "amorphous MoN"}, {"member": "amorphous TaN", "r²SCAN": 0.53, "PBEsol": 0.27, "RPBE": 0.58}, {"member": "amorphous WN", "note": "Its record has doubts on 1 of 6 places.", "r²SCAN": 0.08, "PBEsol": 0.02, "RPBE": 0.26}]}, {"quantity": "the mean barrier of the lowest single hop that was found from where it came to rest, in eV", "methods_and_checks": ["Plane-wave PAW DFT, on paths that a learned potential proposed, in cells of 100 to 120 atoms that learned potentials quenched. The other methods are single points on them, and PBEsol's and RPBE's are scaled to their own volumes. This missed its check. It rests on three loose measurements of Cu's activation energy, with a mark of 25% on average. The last probably includes the energy of solution, and our mean top over the element is 58% under it. We found no value that we could use for amorphous Ta–N, Ta–Si–N, Ti–Si–N, W–N or a carbide. In 32 scored cases in metallic glasses the same barrier was on average 53% off, and too low in all. So these single hops' barriers and rates shouldn't be taken for those of long-range diffusion. No solution energy was checked. Sites differ, so in nitrides and carbides a case's mean solution energy has a standard error of about 0.24 eV (34% of its typical size), and its mean barrier one of 0.23 eV (18%). In other hosts those are 0.16 eV (26%) and 0.18 eV (16%)."], "members": [{"member": "amorphous TiN", "note": "Its record has doubts on 1 of 4 places.", "r²SCAN": 1.02, "PBEsol": 1.0, "RPBE": 0.92}, {"member": "amorphous VN"}, {"member": "amorphous NbN", "r²SCAN": 1.26, "PBEsol": 1.36, "RPBE": 1.16}, {"member": "amorphous MoN", "note": "5 of 6 places gave a value. Its record has doubts on 1 of 6 places.", "r²SCAN": 1.17, "PBEsol": 1.04, "RPBE": 1.02}, {"member": "amorphous TaN", "r²SCAN": 1.08, "PBEsol": 1.05, "RPBE": 0.99}, {"member": "amorphous WN", "note": "Its record has doubts on 1 of 6 places.", "r²SCAN": 1.51, "PBEsol": 1.35, "RPBE": 1.29}]}, {"quantity": "the mean energy at that hop's top, against the guest's element, in eV", "methods_and_checks": ["Plane-wave PAW DFT, on paths that a learned potential proposed, in cells of 100 to 120 atoms that learned potentials quenched. The other methods are single points on them, and PBEsol's and RPBE's are scaled to their own volumes. This missed its check. It rests on three loose measurements of Cu's activation energy, with a mark of 25% on average. The last probably includes the energy of solution, and our mean top over the element is 58% under it. We found no value that we could use for amorphous Ta–N, Ta–Si–N, Ti–Si–N, W–N or a carbide. In 32 scored cases in metallic glasses the same barrier was on average 53% off, and too low in all. So these single hops' barriers and rates shouldn't be taken for those of long-range diffusion. No solution energy was checked. Sites differ, so in nitrides and carbides a case's mean solution energy has a standard error of about 0.24 eV (34% of its typical size), and its mean barrier one of 0.23 eV (18%). In other hosts those are 0.16 eV (26%) and 0.18 eV (16%)."], "members": [{"member": "amorphous TiN", "note": "Its record has doubts on 1 of 4 places.", "r²SCAN": 1.68, "PBEsol": 1.38, "RPBE": 1.57}, {"member": "amorphous VN"}, {"member": "amorphous NbN", "r²SCAN": 1.59, "PBEsol": 1.51, "RPBE": 1.57}, {"member": "amorphous MoN", "note": "5 of 6 places gave a value. Its record has doubts on 1 of 6 places.", "r²SCAN": 0.83, "PBEsol": 0.6, "RPBE": 0.84}, {"member": "amorphous TaN", "r²SCAN": 1.61, "PBEsol": 1.33, "RPBE": 1.57}, {"member": "amorphous WN", "note": "Its record has doubts on 1 of 6 places.", "r²SCAN": 1.59, "PBEsol": 1.37, "RPBE": 1.56}]}]}